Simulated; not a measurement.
{"formula": "Ba2VH6", "space_group": "Fm-3m", "property": "orbital make-up of the electronic states", "method": {"name": "r²SCAN, with Löwdin's projections of the states", "program": "our DFT code", "known_error": "In our tests on 61 crystals, our DFT code and VASP agreed within 0.05 eV on a centre and 1 point on a share nine times in ten, but another choice of orbitals often changes a share by 10 to 60% of itself, and typically moves a centre by 0.1 eV, or by 0.3 for an early metal's d and 0.7 for a metal's p."}, "notes": ["Our DFT code projects the states on free atoms' orbitals, made orthogonal by Löwdin's method, and our own script averages over energy, so counts and shares are approximate.", "A shell's centre is the mean energy of the middle 80% of its filled states, over all its element's atoms, and its marks are the means around their 10% and 90% points. Its count includes its share of the bonds, so a formally empty shell has one too.", "Energies are from the valence-band top, and states are counted down to −12 eV, or −17 for Ba 5p and V 3d. A shell may have gaps between its marks, so its centre is a mean and needn't be a level. Weight in a distant band can pull a mark far out, and the centre too.", "The shares of the highest filled and the lowest empty state are means over any states that are degenerate with them. Those within 0.3 eV can differ, since a flatter band nearby can outweigh that state.", "The rest of the states lies in shells that aren't named, such as most elements' outer s, or in no orbital, as between the atoms. Most metals' empty p shells aren't projected on, so their neighbours' counts and shares take in part of that weight.", "The empty d shell of Ba is projected on for the shares, and not for the counts.", "The d shell of Ba is wide enough to take in part of the neighbours' states, so its weight in the filled states can be too high.", "These states are calculated without spin–orbit coupling, which would split Ba 5p.", "The remaining notes are on the crystal's structure and ground state.", "r²SCAN can choose the wrong magnetic order, or give one to a crystal that really has none."], "caution": "The crystal's structure or ground state is in some doubt; see the notes after the results.", "values": {"filled_shells": {"Ba 5p": {"electrons_per_atom": 6.0, "centre_eV": -13.09, "lower_mark_eV": -13.4, "upper_mark_eV": -12.6}, "V 3d": {"electrons_per_atom": 4.0, "centre_eV": -0.82, "lower_mark_eV": -3.1, "upper_mark_eV": -0.1}, "H 1s": {"electrons_per_atom": 1.5, "centre_eV": -2.95, "lower_mark_eV": -4.3, "upper_mark_eV": -2.3}}, "shares_within_0.3_eV_of_the_valence_band_top_percent": {"V 3d": 89, "Ba 5d": 7, "H 1s": 1, "the rest": 3}, "shares_within_0.3_eV_of_the_conduction_band_bottom_percent": {"Ba 5d": 53, "V 3d": 36, "H 1s": 2, "the rest": 9}, "shares_of_the_highest_filled_state_percent": {"V 3d": 93, "Ba 5d": 3, "H 1s": 2, "the rest": 2}, "shares_of_the_lowest_empty_state_percent": {"Ba 5d": 53, "V 3d": 37, "the rest": 10}}, "structure": {"cell": {"a": 8.101}, "sites": [["Ba", "8c", 0.25, 0.25, 0.25], ["V", "4a", 0, 0, 0], ["H", "24e", 0.2277, 0, 0]], "relaxed_in": "r²SCAN", "starting_structure": "a calculated one, made by putting other elements into a structure from the Materials Project or the Crystallography Open Database and relaxing it with the learned potential PET-OMat"}, "ground_state": {"method": "r²SCAN", "program": "our DFT code", "energy_above_hull_meV_per_atom": 0, "magnetic_order": "antiferromagnetic"}, "notes_on_the_results": {"notes": ["The highest energy at which Ba 5p holds most of the states is −12.70 eV, and the next band begins 6.75 eV above that.", "The remaining notes are on the crystal's structure and ground state.", "Without a U, the gap in r²SCAN of a compound with moments on an open d shell can be several times too narrow."]}, "run_times": {"this_property": ["Our DFT code, r²SCAN single point with density of states, 2 runs (18 atoms, 75 k-points, 700-point k-mesh for the density of states, spin-polarised): 27 to 29 s each on 16 vCPUs (Intel Xeon).", "Of these, the runs added for the analysis of the shells (methods run: r²SCAN) used 7.7 vCPU-minutes.", "Of these, the runs added for the analysis of the band edges (methods run: r²SCAN) used 7.2 vCPU-minutes.", "A calculation may also rest on runs that weren't added for it."]}}